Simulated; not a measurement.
{"formula": "CH4N3Rb", "space_group": "Pnma", "property": "effective masses", "method": {"name": "r²SCAN+rVV10 without spin–orbit coupling or phonons, as the bare bands' conductivity masses, averaged over each edge's carriers at 300 K", "program": "The DFT code and BoltzTraP2 26.3.1", "known_error": "In our tests against HSE06 with spin–orbit coupling, r²SCAN's mean masses were 8% off for the electrons of 12 semiconductors and 13% off for the holes of nine, which were mostly too light."}, "notes": ["A carrier's mass is the harmonic mean over directions.", "The distance to the next band is the least at one k-point, among the states within 0.1 eV of the edge.", "The remaining notes are on the crystal's structure and ground state.", "The gap in r²SCAN+rVV10 is typically 20 to 30% too narrow, by our tests."], "values": {"electron_mass_mₑ": 1.4, "electron_masses_by_direction_mₑ": {"along b": 0.56, "along c": 4.3, "along a": 5.2}, "electron_density_of_states_mass_mₑ": 3.2, "effective_density_of_conduction_states_at_300_K_per_cm3": 1.4e+20, "conduction_bottom_at": "Γ", "distance_to_the_next_conduction_band_eV": 0.0, "hole_mass_mₑ": 2.4, "hole_masses_by_direction_mₑ": {"along a": 1.4, "along c": 2.7, "along b": 5.6}, "hole_density_of_states_mass_mₑ": 2.8, "effective_density_of_valence_states_at_300_K_per_cm3": 1.2e+20, "valence_top_at": "Γ", "distance_to_the_next_valence_band_eV": 0.17}, "structure": {"cell": {"a": 6.871, "b": 6.976, "c": 7.408}, "sites": [["Rb", "4c", 0.0261, 0.25, 0.074], ["C", "4c", 0.1424, 0.25, 0.6275], ["N", "4c", 0.0198, 0.25, 0.48], ["N", "8d", 0.1969, 0.0765, 0.6861], ["H", "8d", 0.0476, 0.6262, 0.56], ["H", "8d", 0.2031, 0.593, 0.2866]], "relaxed_in": "r²SCAN+rVV10", "starting_structure": "a measured one from the Crystallography Open Database"}, "ground_state": {"method": "r²SCAN+rVV10", "program": "dft", "energy_above_hull_meV_per_atom": 0, "magnetic_order": "none"}, "run_times": {"this_property": ["r²SCAN+rVV10 single point with band energies, 6 runs (36 atoms, 36 k-points): from 7 s (bands at 36 k-points) to 23 s (bands at 320 k-points) on 16 vCPUs (AMD EPYC), summing to 89 s.", "BoltzTraP2, band interpolation and Boltzmann transport (36 atoms, 4 bands, 484 irreducible k-points): 13 s on 4 vCPUs (AMD EPYC).", "Together these used 25 vCPU-minutes."]}}